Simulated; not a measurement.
{"formula": "AlTiN2", "space_group": "P4/mmm", "property": "lattice thermal conductivity", "of": {"temperature_K": 600}, "method": {"name": "the phonons' Boltzmann equation with three-phonon, four-phonon and isotope scattering but none by electrons, and wave-like tunnelling between branches, on forces from r²SCAN", "program": "The DFT code, phono3py 4.13 and FourPhonon 1.3, with our own scripts for the force constants", "known_error": "In our test on six metals, against the lattice's part in published calculations that have the electrons' scattering, three came within 15% and three were about 2 to 4 times too high, and four carbides and nitrides that we checked for their high values were 4 to 9 times too high."}, "notes": ["The conductivity is the ordered model's. Scattering by disorder is left out, so the disordered alloy's may be several times lower, above all where it mixes unlike masses.", "The conductivity is a mean over directions, for the perfect lattice as it is at 0 K, whether or not that survives to this temperature.", "The force constants were fitted to the forces in 96 randomly displaced supercells, without the long-range forces of Born charges, which need a gap.", "In r²SCAN the crystal has no gap, or one of under 0.1 eV. Heat that electrons carry, which is most of a good metal's, is left out, and so is their scattering of phonons. In our test, InAs, InSb and black phosphorus, whose calculated gaps are under 0.1 eV, came within 13% of their measured conductivities. Cu, TiC and θ-TaN came within 15% of the lattice's part in published calculations that have that scattering, but W was 4 times as high. Al was about 2 to 3.5 times as high as published even without it. TiN, HfN, TaC and NbC, which were checked for their high values, were 4 to 9 times as high as published lattice parts.", "The strongest bonds set the cubic forces' share, which says little of a loosely held atom.", "The carriers' medians are weighted by the heat that each mode carries, and that of the free path needn't be the product of the other two. These medians follow whichever modes still carry the heat, so more scattering can raise them.", "Branches are counted from the lowest at each wavevector.", "The phonons' mesh has 3,757 wavevectors, and a listed mode's share of the heat is that of all its equivalent wavevectors together. The modes nearest Γ also stand for the longer waves that the mesh misses, so their shares, and those of the lowest frequencies, depend on the mesh.", "Tunnelling between branches is in the conductivity, and is left out of the shares of the heat and of the medians. Tunnelling isn't calculated again for any figure in grains, with one isotope or without four-phonon scattering.", "The grains' walls are taken to scatter every phonon.", "The heat capacity and the diffusivity too are the vibrations' alone.", "The supercells' electrons are smeared by 0.2 eV, which weakens any anomaly that comes from the Fermi surface.", "Wavevectors q are in the reciprocal axes of the conventional cell."], "caution": "The crystal's structure or ground state is in some doubt; see the notes after the results.", "structure": {"cell": {"a": 2.927, "c": 4.204}, "sites": [["Al", "1a", 0, 0, 0], ["Ti", "1d", 0.5, 0.5, 0.5], ["N", "1b", 0, 0, 0.5], ["N", "1c", 0.5, 0.5, 0]], "relaxed_in": "r²SCAN", "starting_structure": "an ordered model of a disordered alloy, made by putting other elements into a structure from the Materials Project or the Crystallography Open Database and relaxing it with the learned potential PET-OMat"}, "values": {"conductivity_W_per_m_K": 11, "conductivity_by_axis_W_per_m_K": {"a": 12, "b": 12, "c": 10}, "isotopically_pure_conductivity_W_per_m_K": 12, "conductivity_in_100_nm_grains_W_per_m_K": 8.6, "lattice_thermal_diffusivity_mm2_per_s": 2.7, "isochoric_heat_capacity_MJ_per_m3_K": 4.18, "heat_carriers": {"median_free_path_nm": 17, "median_speed_km_per_s": 5.8, "median_lifetime_ps": 2.7, "percent_of_heat_capacity_that_carries_half_the_heat": 1.1}, "frequency_below_which_heat_is_carried_cm-1": {"50%": 169, "90%": 341}, "percent_of_heat_by_frequency_cm-1": {"0 to 50": 10, "50 to 100": 20, "100 to 150": 14, "150 to 200": 16, "200 to 250": 17, "250 to 300": 10, "300 to 350": 4, "350 to 400": 2, "400 to 450": 2, "450 to 500": 2, "over 500": 4}, "percent_of_heat_by_branch": {"1": 17, "2": 37, "3": 29, "4": 4, "5": 3, "6": 2, "7 to 12": 7}, "modes_that_carry_the_most_heat": [{"branch": 2, "at": "q = (1/17, 0, 0)", "equivalent_wavevectors": 4, "frequency_cm-1": 45, "speed_km_per_s": 6.6, "lifetime_ps": 48, "percent_of_heat": 4.5}, {"branch": 3, "at": "q = (1/17, 0, 0)", "equivalent_wavevectors": 4, "frequency_cm-1": 72, "speed_km_per_s": 11, "lifetime_ps": 14, "percent_of_heat": 3.4}, {"branch": 3, "at": "q = (1/17, 0, 1/13)", "equivalent_wavevectors": 8, "frequency_cm-1": 99, "speed_km_per_s": 11, "lifetime_ps": 8.4, "percent_of_heat": 3.3}, {"branch": 1, "at": "q = (0, 0, 1/13)", "equivalent_wavevectors": 2, "frequency_cm-1": 41, "speed_km_per_s": 6.7, "lifetime_ps": 54, "percent_of_heat": 2.3}, {"branch": 2, "at": "q = (0, 0, 1/13)", "equivalent_wavevectors": 2, "frequency_cm-1": 41, "speed_km_per_s": 6.7, "lifetime_ps": 54, "percent_of_heat": 2.3}, {"branch": 2, "at": "q = (1/17, 1/17, 1/13)", "equivalent_wavevectors": 8, "frequency_cm-1": 77, "speed_km_per_s": 6.6, "lifetime_ps": 14, "percent_of_heat": 2.0}, {"branch": 1, "at": "q = (1/17, 1/17, 0)", "equivalent_wavevectors": 4, "frequency_cm-1": 63, "speed_km_per_s": 6.5, "lifetime_ps": 21, "percent_of_heat": 1.6}, {"branch": 2, "at": "q = (1/17, 1/17, 0)", "equivalent_wavevectors": 4, "frequency_cm-1": 65, "speed_km_per_s": 6.5, "lifetime_ps": 19, "percent_of_heat": 1.5}], "heat_capacity_weighted_anharmonic_linewidth_percent_of_frequency": 3.5, "cubic_forces_at_classical_thermal_displacements_percent_of_harmonic": 17, "four_phonon_percent_of_heat_carrying_phonons_scattering": 12, "tunnelling_percent_of_conductivity": 4}, "ground_state": {"method": "r²SCAN", "program": "dft", "energy_above_hull_meV_per_atom": 267, "magnetic_order": "none"}, "notes_on_the_results": {"notes": ["The conductivity would be 16% higher without four-phonon scattering, and unchanged in the relaxation-time approximation.", "Our own correction for the longest sound waves, which phono3py's mesh samples poorly, gives 10% of the conductivity.", "A separate calculation of its harmonic spectrum, by frozen waves, found no imaginary mode at its own wavevectors.", "The remaining notes are on the crystal's structure and ground state.", "Another structure of this formula, one from the Materials Project in space group R-3m, lies 50 meV per atom below the crystal."]}, "run_times": {"this_property": ["Drawing of randomly displaced supercells: 1 s on 4 vCPUs (AMD EPYC).", "r²SCAN single point, 90 runs: from 5 s (24 atoms, 72 k-points) to 24 s (32 atoms, 144 k-points) on 16 vCPUs (AMD EPYC), summing to 15 min.", "r²SCAN single point, 10 runs (16 atoms): from 12 s to 19 s (both of those: 5×5×5 k-mesh) on 4 vCPUs, summing to 2.9 min.", "phono3py and FourPhonon, phonon Boltzmann transport with three-phonon scattering and randomly sampled four-phonon processes, after a fit of force constants to given forces (4 atoms, 3,757 three-phonon q-points): 2.4 min on 16 vCPUs (Intel Xeon).", "Together these used 5.0 vCPU-hours."]}}